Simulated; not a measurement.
{"formula": "Tl4CdI6", "space_group": "P4/mnc", "property": "relaxed structure and ground state", "method": {"name": "optB88-vdW", "program": "VASP 6.6.1", "in_general": "The crystal is relaxed with density functional theory in VASP, a plane-wave PAW code, using optB88-vdW, a nonlocal van der Waals functional, with spin. DFT starts from a learned potential's guess (PET-MAD or PET-OMat) where that lies near the starting structure, and from the starting structure too where the guess goes far. A few collinear magnetic orders are tried wherever a moment survives, and the relaxation keeps the starting symmetry unless such an order lowers it. All this is at 0 K, for perfectly ordered crystals, without zero-point energy, spin–orbit coupling or a Hubbard U. VASP gives the energies, forces and stresses, and our own optimiser moves the atoms and the cell, with the stress corrected for the finite cutoff.", "caveats": ["Spin–orbit coupling, which is left out, may narrow this gap. In our tests on 202 insulators with thallium, pooled over methods from PBE and r²SCAN to hybrids and G₀W₀, it took 0.15 eV off the gap in the median, and up to 1.0."]}, "values": {"volume_Å3_per_atom": 37.75, "density_g_per_cm3": 6.76, "formation_energy_eV_per_atom": -0.663, "band_gap_eV": 1.94, "least_direct_gap_eV": 1.94, "magnetic_order": "none"}, "structure": {"cell": {"a": 9.25, "c": 9.706}, "sites": [["Tl", "8g", 0.1483, 0.6483, 0.25], ["Cd", "2a", 0, 0, 0], ["I", "4e", 0, 0, 0.2949], ["I", "8h", 0.1387, 0.3142, 0]], "relaxed_in": "optB88-vdW", "starting_structure": "a measured one from the Crystallography Open Database", "before_relaxation": {"space_group": "P4/mnc", "cell": {"a": 9.229, "c": 9.605}, "sites": [["Tl", "8g", 0.1466, 0.6466, 0.25], ["Cd", "2a", 0, 0, 0], ["I", "4e", 0, 0, 0.289], ["I", "8h", 0.1411, 0.3157, 0]]}}, "measured": ["Measured at an unlisted temperature: a = 9.229 Å and c = 9.605 Å (Wang et al., Crystal Growth & Design, 2014; COD 4510234). The relaxed volume is 1.5% larger. In the measured cell, the relaxed fractional coordinates put every atom within 0.06 Å of its measured place."], "notes_on_the_results": {"notes": ["Relaxed Tl₄CdI₆: space group P4/mnc, 22 atoms in the primitive cell, 37.75 Å³ per atom, 6.76 g/cm³", "Neighbours: Tl has 8 I at 3.48 to 3.93 Å and 1 Tl at 3.88 Å. Cd has 6 I (2 at 2.86 and 4 at 3.18 Å) [CdI₆ octahedron, uneven bonds]. I1 has 1 Cd at 2.86 Å and 4 Tl at 3.56 Å. I2 has 1 Cd at 3.18 Å and 6 Tl (2 at 3.48, 2 at 3.61 and 2 at 3.93 Å).", "Formation energy: −0.663 eV per atom, from hcp Tl (space group P6_3/mmc), hcp Cd (space group P6_3/mmc) and solid I₂ (space group Cmce).", "Magnetism: no moments survive from a start with parallel spins.", "Band gap (optB88-vdW): 1.94 eV, direct, at Γ. Spin–orbit coupling, which is left out, may narrow this gap. In our tests on 202 insulators with thallium, pooled over methods from PBE and r²SCAN to hybrids and G₀W₀, it took 0.15 eV off the gap in the median, and up to 1.0."]}, "run_times": {"this_calculation": ["VASP, optB88-vdW single point (22 atoms, 8 k-points, spin-polarised, light settings): 2.6 min on 32 vCPUs (AMD EPYC).", "The learned potential PET-OMat, finite-difference Hessian to precondition DFT's relaxation, 2 runs (22 atoms): 9 to 10 s each on 4 vCPUs (Intel Xeon).", "VASP, optB88-vdW relaxation, 2 runs (22 atoms): 9.4 min (8 k-points, 5 steps) and 9.9 min (36 k-points, 3 steps) on 32 vCPUs (AMD EPYC).", "VASP, optB88-vdW single point with band energies (22 atoms, 3×3×3 k-mesh, bands at 65 k-points): 8.5 min on 32 vCPUs (AMD EPYC).", "Together these used 16 vCPU-hours."]}}